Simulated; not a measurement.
{"formula": "KSn2(AsO4)3", "space_group": "R-3c", "property": "phonon spectrum", "method": {"name": "harmonic phonons by finite displacements in r²SCAN", "program": "Our DFT code for the forces and phonopy 4.13 for the interpolation, with our own scripts for the force constants and sums", "known_error": "In our tests of r²SCAN, 11 of 136 crystals with a measured structure had an imaginary mode, and in 7 crystals whose lowest mode was at 20i to 73i cm⁻¹, VASP's lay within 9 cm⁻¹ of it."}, "notes": ["The force constants are from frozen waves at 4 distinct wavevectors, on a superlattice that is at least 17 Å across.", "The LO–TO splitting is from Born charges and ε∞ found by perturbation theory in our DFT code with r²SCAN.", "The optical frequencies at Γ are without the shift of the longitudinal modes.", "The zone's boundary is listed only where a wave doubles the cell.", "The dispersion's lines are in the reciprocal axes of the conventional cell, and run from Γ up to the wave that doubles the primitive cell. A point with * is interpolated, which is least sure for the lowest branches, and can make a real mode imaginary. At ζ = 0 the longitudinal modes have their shift for that direction. Only the lowest and the highest modes are listed, and … stands for the rest.", "A negative frequency is an imaginary one.", "Wavevectors q are in the reciprocal axes of the conventional cell.", "The values leave out spin–orbit coupling.", "The remaining notes are on the crystal's structure and ground state.", "The gap in r²SCAN is typically 20 to 30% too narrow, by our tests."], "caution": "Some of these results are doubtful; see the notes after them.", "structure": {"cell": {"a": 8.87, "c": 24.298}, "sites": [["K", "6b", 0, 0, 0], ["Sn", "12c", 0, 0, 0.1491], ["As", "18e", 0.2828, 0, 0.25], ["O", "36f", 0.0323, 0.1895, 0.905], ["O", "36f", 0.0637, 0.2157, 0.1945]], "relaxed_in": "r²SCAN", "starting_structure": "a calculated one from the Materials Cloud three-dimensional crystals database, as copied in the data set Massive Atomic Diversity"}, "values": {"has_imaginary_modes": true, "most_imaginary_frequency_cm-1": -87, "most_imaginary_at": "Γ", "highest_frequency_cm-1": 1013, "optical_frequencies_at_gamma_cm-1": [-87, 36, 36, 62, 62, 65, 77, 77, 90, 90, 94, 94, 110, 110, 110, 130, 131, 136, 138, 138, 140, 143, 143, 152, 152, 158, 176, 176, 179, 179, 185, 185, 193, 198, 202, 202, 204, 218, 218, 230, 230, 232, 237, 259, 259, 301, 301, 301, 301, 307, 307, 319, 319, 321, 326, 326, 327, 337, 344, 358, 359, 359, 360, 368, 371, 371, 385, 385, 385, 385, 388, 396, 396, 409, 410, 457, 478, 478, 499, 499, 515, 818, 818, 821, 821, 863, 863, 867, 867, 871, 875, 885, 885, 897, 897, 917, 944, 944, 946, 946, 947, 973, 998, 998, 1011], "highest_longitudinal_frequency_at_gamma_cm-1": 1013, "frequencies_at_zone_boundary_cm-1": {"q = (0, 0, 3/2)": [-65, -65, 37, 37, 37, 37, 78, 78, 78, 78, 94, 94, 94, 94, 110, 110, 111, 111, 111, 111, 128, 128, 145, 145, 151, 151, 151, 151, 156, 156, 182, 182, 182, 182, 183, 183, 199, 199, 199, 199, 217, 217, 227, 227, 247, 247, 247, 247, 302, 302, 302, 302, 324, 324, 324, 324, 328, 328, 344, 344, 344, 344, 351, 351, 367, 367, 367, 367, 368, 368, 377, 377, 394, 394, 394, 394, 411, 411, 490, 490, 490, 490, 500, 500, 835, 835, 835, 835, 844, 844, 844, 844, 890, 890, 898, 898, 898, 898, 945, 945, 945, 945, 960, 960, 985, 985, 1008, 1008], "q = (1/2, 0, 1/2)": [-52, -52, 46, 46, 48, 48, 72, 72, 78, 78, 86, 86, 88, 88, 96, 96, 118, 118, 119, 119, 136, 136, 140, 140, 141, 141, 146, 146, 166, 166, 170, 170, 182, 182, 186, 186, 192, 192, 205, 205, 208, 208, 229, 229, 252, 252, 268, 268, 292, 292, 312, 312, 325, 325, 327, 327, 330, 330, 334, 334, 338, 338, 352, 352, 356, 356, 361, 361, 374, 374, 379, 379, 398, 398, 401, 401, 404, 404, 477, 477, 486, 486, 510, 510, 834, 834, 839, 839, 844, 844, 847, 847, 887, 887, 894, 894, 903, 903, 942, 942, 946, 946, 956, 956, 995, 995, 1004, 1004], "q = (0, 1/2, 1)": [-42, -33, 43, 43, 50, 53, 57, 63, 70, 74, 78, 84, 87, 90, 90, 95, 96, 100, 112, 118, 119, 126, 138, 139, 141, 143, 159, 161, 167, 173, 180, 183, 184, 184, 190, 193, 198, 202, 205, 213, 217, 226, 231, 233, 241, 241, 258, 270, 291, 296, 297, 302, 310, 314, 317, 319, 325, 329, 334, 336, 340, 343, 347, 355, 358, 366, 369, 374, 375, 381, 385, 386, 393, 396, 399, 400, 401, 407, 471, 482, 488, 494, 505, 507, 819, 821, 842, 861, 862, 866, 867, 868, 869, 871, 871, 874, 899, 909, 936, 943, 947, 950, 953, 959, 994, 995, 1003, 1007]}, "dispersion_cm-1": {"(ζ, 0, 0)": {"ζ = 0": [-87, 0, 0, 0, 36, 36, 62, 62, 65, 77, 80, 90, 90, 94, 94, 110, 110, 110, 130, 131, 136, 138, 138, "…", 973, 981, 998, 998, 1011], "ζ = 3/4*": [-65, -44, 28, 44, 48, 56, 58, 65, 82, 82, 86, 86, 91, 91, 96, "…", 961, 986, 994, 1004, 1009], "ζ = 3/2": [-42, -33, 43, 43, 50, 53, 57, 63, 70, 74, 78, 84, 87, 90, 90, "…", 959, 994, 995, 1003, 1007]}, "(ζ, ζ, 0)": {"ζ = 0": [-87, 0, 0, 0, 36, 36, 62, 62, 65, 77, 80, 90, 90, 94, 94, 110, 110, 110, 130, 131, 136, 138, 138, "…", 973, 981, 998, 998, 1011], "ζ = 1/3*": [-49, -35, 6, 42, 44, 54, 61, 70, 76, 77, 78, 86, 87, 90, 95, "…", 956, 995, 999, 1001, 1005], "ζ = 1/2": [-42, -33, 43, 43, 50, 53, 57, 63, 70, 74, 78, 84, 87, 90, 90, "…", 959, 994, 995, 1003, 1007]}, "(0, 0, ζ)": {"ζ = 0": [-87, 0, 0, 0, 36, 36, 62, 62, 65, 77, 77, 90, 90, 94, 94, 110, 110, 110, 130, 131, 137, 138, 138, 140, 143, 143, "…", 966, 973, 998, 998, 1013], "ζ = 3/4*": [-82, 19, 27, 27, 46, 46, 55, 55, 62, 81, 81, 86, 86, 100, 100, 117, 117, 123, 123, 123, 127, 127, 135, "…", 964, 977, 992, 1004, 1011], "ζ = 3/2": [-65, -65, 37, 37, 37, 37, 78, 78, 78, 78, 94, 94, 94, 94, 110, 110, 111, 111, 111, 111, 128, 128, 145, 145, 151, 151, 151, 151, 156, 156, 182, 182, 182, 182, 183, 183, 199, 199, 199, 199, 217, 217, 227, 227, "…", 898, 898, 898, 898, 945, 945, 945, 945, 960, 960, 985, 985, 1008, 1008]}}, "density_of_states": {"bin_width_cm-1": 100, "percent_of_modes": [12, 21, 11, 24, 6, 2, 0, 0, 11, 9, 2], "percent_imaginary": 1.9}, "mean_frequency_cm-1": null, "zero_point_energy_meV_per_atom": null, "vibrational_entropy_J_per_K_mol_atoms": null, "isochoric_heat_capacity_J_per_K_mol_atoms": null}, "ground_state": {"method": "r²SCAN", "program": "our DFT code", "energy_above_hull_meV_per_atom": 13, "magnetic_order": "none"}, "notes_on_the_results": {"notes": ["There are imaginary modes at 4 of the 4 wavevectors that were calculated. The lowest calculated mode is 87i cm⁻¹ at Γ. It has 97% of its kinetic energy on O, and moves the atoms mostly perpendicular to c. O moves furthest. So the crystal would distort at 0 K, unless zero-point motion prevents it. Heat can make such a structure stable, which harmonic phonons can't show.", "The sums over the modes don't count as values, since they need every mode to be real. With every imaginary mode, which is 1.9% of all, taken as a real one of the same size, the sums over the zone give a mean frequency of 390 cm⁻¹, a zero-point energy of 72.5 meV per atom, and at 298 K an entropy of 22.0 and a heat capacity of 18.3 J/(K·mol of atoms). The lowest gap in the spectrum runs from 272 to 290 cm⁻¹.", "The remaining notes are on the crystal's structure and ground state.", "The crystal lies 13 meV per atom above another structure of this formula, one built by analogy with a form of KSn₂P₃O₁₂, in space group R-3."]}, "run_times": {"this_property": ["Our DFT code, r²SCAN single point (36 atoms, 32 k-points): 23 s on 4 vCPUs (AMD EPYC).", "Our DFT code, r²SCAN single point, 85 runs: from 15 s (36 atoms, 32 k-points) to 42 s (72 atoms, 16 k-points) on 16 vCPUs (AMD EPYC), summing to 41 min.", "Our DFT code, r²SCAN DFPT permittivity and Born charges with their ground state (36 atoms, 3×3×3 k-mesh, further k-points of its own for the field's response): 37 s on 16 vCPUs (AMD EPYC).", "phonopy, phonon spectrum and thermal properties from given force constants (36 atoms): 31 s on 4 vCPUs (Intel Xeon).", "phonopy, phonon density of states from given force constants (36 atoms): 11 s on 4 vCPUs (Intel Xeon).", "phonopy, phonon dispersion from given force constants (36 atoms): 2 s on 4 vCPUs (Intel Xeon).", "Together these used 11 vCPU-hours."]}}